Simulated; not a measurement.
{"formula": "Mg2Cd3Se5", "space_group": "I-4m2", "property": "point defect", "of": {"defect": "F on Se's site", "site": ["Se", "4f", 0, 0.5, 0.6466]}, "method": {"name": "r²SCAN+rVV10 supercell at one k-point, searched from several starting structures in PBEsol, corrected for its size, and set against HSE06's band edges", "program": "VASP 6.6.1, with our DFT code for the band edges and the permittivity, and pydefect 0.10.1 for the correction"}, "notes": ["Charges from +1 to −1 were calculated, in a supercell of 50 atoms whose images lie 9.6 Å apart. There, at one mean-value k-point, away from Γ, VASP relaxed 14 defect structures with PBEsol, and then, with r²SCAN+rVV10, the best at each charge that the defect held. A relaxation stops, often at its first step in the second functional, once it is predicted to gain under 4 meV more in the first or 8 meV in the second, and that gain is counted. One that runs out of steps may have up to 50 meV left. The size correction (after Kumagai and Oba) uses a static permittivity of 8.2 to 8.4 by axis. Of three sites it is on the one that is lowest at a charge of +1, by 0.05 and 1.20 eV in PBEsol. Its other charges were started only there, and on another site its levels may differ.", "Only the nearest neighbours are listed, so longer bonds may be left out.", "The remaining notes are on the crystal's structure and ground state.", "The gap in r²SCAN+rVV10 is typically 20 to 30% too narrow, by our tests."], "caution": "Some of these results are doubtful; see the notes after them.", "values": {"host_band_gap_eV": 2.25, "stable_charges": [1, -1], "further_charges_may_be_stable": true, "transition_levels": [{"charges": "+1/-1", "above_valence_band_eV": 1.85, "below_conduction_band_eV": 0.4}], "formation_energy_with_fermi_level_at_valence_band_top_eV": {"+1": -0.01, "-1": 3.7}, "formation_energy_with_fermi_level_in_mid_gap_eV": 1.12, "growth_for_these_energies": {"favours_the_defect": "most", "chemical_potentials_from_elements_at_0_K_eV": {"F": -5.06, "Se": -1.45}, "in_equilibrium_with": ["the phases into which the crystal would decompose, in its place", "elemental Cd", "solid CdSe from the Materials Project", "solid MgSe from the Materials Project", "solid MgF₂ from the Materials Project"]}}, "structure": {"cell": {"a": 4.272, "c": 30.034}, "sites": [["Mg", "4e", 0, 0, 0.4008], ["Cd", "2a", 0, 0, 0], ["Cd", "4e", 0, 0, 0.1984], ["Se", "2c", 0, 0.5, 0.25], ["Se", "4f", 0, 0.5, 0.0518], ["Se", "4f", 0, 0.5, 0.6466]], "relaxed_in": "r²SCAN+rVV10", "starting_structure": "a calculated one, made by putting other elements into a structure from the Materials Project or the Crystallography Open Database and relaxing it with the learned potential PET-OMat"}, "ground_state": {"method": "r²SCAN+rVV10", "program": "our DFT code", "energy_above_hull_meV_per_atom": 12, "magnetic_order": "none"}, "notes_on_the_results": {"notes": ["Aligned by the mean electrostatic potential, HSE06's valence-band top lies 0.30 eV below r²SCAN+rVV10's, and its conduction-band bottom 0.18 eV above r²SCAN+rVV10's, whose gap is 1.78 eV with the supercell's settings. Unless it is said below, a deep level stays put while those edges move, so its depth changes by that edge's shift.", "The level (+1/−1) is where those two charges cross, but the charge 0 may be stable between them, since the search for a trapped electron found only one that has at most a quarter of its orbital on any one atom, and whose depth this method can't give. The charge of −1 may not be stable at all, since the state at a charge of 0 may lie lower.", "At a charge of +1, it has 2 Mg at 1.92 Å, where Se had 2 Mg at 2.57 Å and 2 Cd at 2.64 Å (of which 2 Cd are now 3.83 Å away), and lies 0.8 Å off the site. At a charge of −1, it has 2 Mg at 1.90 Å, where Se had 2 Mg at 2.57 Å and 2 Cd at 2.64 Å (of which 2 Cd are now 3.24 to 3.28 Å away), and lies 1.5 Å off the site, and 2 Cd atoms have moved 0.7 to 0.8 Å towards the defect's site.", "These energies put the crystal 12 meV per atom above its competing phases of other formulas, which is within the functional's error, so it is taken as level with them, which narrows the chemical potentials' range or fixes them.", "These further numbers aren't settled. A state at a charge of 0 isn't counted, since a carrier might trap itself more deeply. If it is counted, then by r²SCAN+rVV10's own states, at +1, 0 and −1, the metastable (+1/0) lies 0.08 eV below the conduction-band bottom. At a charge of 0 the search for a trapped electron found one that is bound by 0.21 eV, but only 21% of it lies on its leading atom. The distortion that traps the electron costs 1.23 eV, so that its light would peak at 0.81 eV.", "F₂ is taken as no richer than at 1000 K and 1 bar, and all else is at 0 K. With the Fermi level less than 0.01 eV above the valence-band top its energy is below zero, so it would form until it had pushed the Fermi level back."], "on_the_method": {"known_error": "Twenty donors' levels were 0.15 eV from measured ones on average, but the seven deeper than 0.1 eV were 0.4 off and the worst 1.4; formation energies were 0.5 eV off for Schottky and Frenkel pairs, nearly all in halides, and a like calculation of neutral oxygen vacancies was 0.8 eV off."}}, "run_times": {"this_property": ["Our DFT code, r²SCAN single point, 2 runs (10 atoms): 13 s (49 k-points) and 19 s (144 k-points) on 4 vCPUs (AMD EPYC).", "Our DFT code, r²SCAN single point with band energies, 2 runs (10 atoms, 49 k-points): 12 s (bands at 3 k-points) and 20 s (bands at 33 k-points) on 4 vCPUs (AMD EPYC).", "Our DFT code, HSE06 single point (10 atoms, 49 k-points): 53 s on 16 vCPUs (AMD EPYC).", "Our DFT code, r²SCAN single point with band energies (10 atoms, 81 k-points, bands at 4 k-points): 10 s on 4 vCPUs (Intel Xeon 6975P-C).", "Our DFT code, r²SCAN DFPT Γ-point phonons, permittivity and Born charges with their ground state (10 atoms, 81 k-points, further k-points of its own for the field's response): 3.2 min on 4 vCPUs (Intel Xeon 6975P-C).", "pydefect, finite-size charge corrections, 16 runs: 2 to 4 s each on 4 vCPUs (AMD EPYC), summing to 38 s.", "Its runs, timed or not, include those on the perfect crystal, and any on an element, but not those behind its hull of competing phases."]}}